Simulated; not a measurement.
{"formula": "ThPuCl6", "space_group": "R-3", "property": "band gap", "method": {"name": "HSE06, without phonons or spin–orbit coupling", "program": "dft", "known_error": "We have no test on such magnets, and in our tests on four magnetic dioxides of actinides HSE06 missed the measured gap by 0.3 eV on average."}, "notes": ["The least direct gap is taken within one spin.", "Spin–orbit coupling, which is left out, splits the 5f bands of plutonium, and may change this gap markedly.", "HSE06 with spin–orbit coupling isn't set up here for magnets.", "Coordinates of k are in the reciprocal axes of the conventional cell.", "The remaining notes are on the crystal's structure and ground state.", "A partly filled 5f shell has several states in r²SCAN, and a calculation can end in one that is up to 0.1 eV per atom above the lowest, with another gap and another ranking of the magnetic orders.", "r²SCAN puts the filled 5f levels of plutonium too high and the empty ones too low, so the real gap may be much wider than r²SCAN's, as it was by 1.5 to 2 eV in our tests of three dioxides.", "The ground state's two gaps alone don't show whether spin–orbit coupling has inverted the bands.", "r²SCAN+rVV10 can choose the wrong magnetic order, or give one to a crystal that really has none."], "caution": "The crystal's structure or ground state is in some doubt; see the notes after the results.", "structure": {"cell": {"a": 6.653, "c": 19.127}, "sites": [["Th", "3a", 0, 0, 0], ["Pu", "3b", 0, 0, 0.5], ["Cl", "18f", 0.0112, 0.3254, 0.7482]], "relaxed_in": "r²SCAN+rVV10", "starting_structure": "a calculated one from the Alexandria database"}, "values": {"band_gap_eV": 1.33, "gap_type": "indirect, but nearly direct", "least_direct_gap_eV": 1.35, "least_direct_gap_at": "zone-boundary point k = (0, 0.5, 1)", "band_gap_with_spin_orbit_eV": null}, "ground_state": {"method": "r²SCAN+rVV10", "program": "dft", "energy_above_hull_meV_per_atom": 103, "band_gap_eV": 0.35, "band_gap_with_spin_orbit_eV": 0.24, "magnetic_order": "ferromagnetic"}, "notes_on_the_results": {"notes": ["Both edges belong to the majority spin.", "The remaining notes are on the crystal's structure and ground state.", "The ground state's moments on plutonium are the spins alone, without the orbital moments that spin–orbit coupling brings. The real moments on plutonium, and their order, may be quite different, or they may vanish.", "A distortion to a lower symmetry strains the crystal by up to 1.2% and shifts atoms by up to 0.03 Å, which is averaged out in the structure that is given."]}, "run_times": {"this_property": ["HSE06 single point with band energies, 2 runs (8 atoms, 36 k-points, bands at 8 k-points, spin-polarised): 3.5 to 12 min each on 16 vCPUs (Intel Xeon).", "PBEsol+U single point, 2 runs (8 atoms, 12 k-points, spin-polarised): 11 to 34 s each on 4 vCPUs (Intel Xeon).", "PBEsol+U search for the lowest filling of the orbitals (8 atoms, 12 k-points, spin-polarised, light settings): 27 s on 4 vCPUs (Intel Xeon).", "Together these used 4.3 vCPU-hours."]}}